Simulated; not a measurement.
{"material": "amorphous SiO₂/largely crystalline HfO₂ with an oxide layer of 75% Sr and 25% Ta", "family": "dipole layers between amorphous silica and largely crystalline hafnia", "design": {"dopant": "Sr", "codopant": "Ta", "share": 25}, "added_cations_1e14_per_cm2": {"Sr": 5.44, "Ta": 1.81}, "method": "Learned potentials made this structure. NEP89 quenched the two films, and PET-MAD relaxed them, and then, with every mass set to 25 u, melted the middle of the stack at 5000 K, held it at 3200 K for 4.5 ps, cooled it to 1400 K in 9 ps and then to 100 K, and relaxed it. r²SCAN at 500 eV (PAW, Γ point, dipole correction) then relaxed it for up to 12 steps, towards 0.12 eV/Å. Atoms tagged 0 stayed where the potentials put them, and those tagged 2 moved as one body. The undoped stacks' and crystalline oxides' values were calculated beforehand in the DFT code, with the same PAW files. A threshold shift is the vacuum step of a blank, which is the same stack with a layer of HfO₂, less this stack's.", "check_against_measurements": "This method missed its check: for six elements, differences between mean shifts were 0.32 V off, where 0.25 was allowed and predicting no change gives 0.44. That supports a large change's direction, and not its size. The other quantities are unchecked. Measured with Sr alone, in other stacks: the most negative of five caps of unknown dose (Kirsch et al., Applied Physics Letters, 2008), whose shifts were 0.25 to 0.6 V in size (Sivasubramani et al., VLSI Symposium 2007).", "limits": "There is no silicon channel, gate metal or fixed charge, and the layer was put at the interface by hand. The potentials have no explicit long-range electrostatics. PET-MAD's energies favour large dipoles more than r²SCAN's do, so it probably exaggerates differences between layers. The slab's free faces can set its gap. The melt's height is fixed by an assumed volume for each oxide, which the added thickness mostly repeats.", "note": "This is one small glass. Its step scatters from glass to glass by 0.6 to 1.2 V, depending on the layer, so only the mean of many is a prediction. A state's shares are as the DFT code divides it among the atoms, and another division would give other shares.", "zero_of_the_shifts": "The blank only adds HfO₂ to HfO₂, which should shift nothing, yet its vacuum step lies 0.26 ± 0.05 V from that of the stack with no layer, for an unknown cause. So the zero of these shifts is unsure by about that much, and those from the blank were mostly more negative than the measured ones.", "threshold_shift_of_all_cells_V": {"mean": -0.908, "standard_error": 0.078, "cells": 128, "mean_from_the_stack_with_no_layer": -0.643}, "r2SCAN": {"vacuum_step_hafnia_less_silica_eV": -0.248, "slab_gap_eV": 4.436, "highest_filled_state_shares": {"O": 0.95, "Si": 0.02, "Hf": 0.01, "Sr": 0.02, "Ta": 0.01}, "lowest_empty_state_shares": {"O": 0.58, "Si": 0.12, "Hf": 0.23, "Sr": 0.05, "Ta": 0.02}, "threshold_shift_V": -1.341, "largest_force_left_eV_per_angstrom": 0.069, "dopants": {"Sr": {"effective_coordination_number": 5.69, "oxygen_bond_angstrom": 2.57, "share_of_its_oxygens_on_Si": 0.5, "share_of_its_oxygens_on_Hf": 0.54}, "Ta": {"effective_coordination_number": 4.44, "oxygen_bond_angstrom": 1.919, "share_of_its_oxygens_on_Si": 0.18, "share_of_its_oxygens_on_Hf": 0.64}}, "Si_O_Si_bridges": 43, "oxygens_on_one_Si": 10, "O_O_bonds": 0}, "structure_from_the_learned_potentials": {"cell_angstrom": [10.5, 10.5, 29.0], "elements": "O Si O O Si O O O O O O O Si Si O O Si Si O O Si O O O O O O Si Si O Si Si O Si Si Si O Si O O O Si Si O O O O O Si Si O O Si Si O O O O O O Si O O O O Si O O O O Si O O O O Hf O O Hf O O O O O O O Hf O O O O O O Hf O O O O Hf O O O Hf Hf O O Hf Hf O O O O O O O O Hf O Hf O Hf Hf O Hf O Hf O Hf O Hf Hf O Hf O O Hf O Hf Hf O O Hf O Hf Sr Ta Sr Sr O Sr O O O O O Sr Sr Ta O O O O O", "tags": "1110101000100111000001001001111110110001010111110001001000010100101100101222221122111122212121221122121111222111111212221222212121112121222112111111111111111111111", "positions_angstrom": [[3.205, 1.891, 9.086], [7.456, 8.621, 16.259], [10.033, 4.377, 9.786], [10.174, 3.996, 5.107], [6.431, 2.052, 13.519], [6.128, 1.006, 5.585], [5.568, 1.427, 10.007], [4.032, 7.667, 8.208], [0.287, 7.834, 7.423], [8.171, 8.088, 7.772], [5.5, 0.862, 14.031], [9.475, 1.37, 5.498], [5.433, 10.312, 6.479], [3.294, 3.543, 9.25], [9.926, 8.605, 9.735], [6.863, 9.528, 11.155], [9.619, 8.668, 8.172], [2.504, 10.096, 6.741], [2.319, 4.42, 5.485], [2.261, 8.677, 5.938], [0.765, 8.012, 5.878], [6.944, 7.109, 9.848], [1.303, 0.606, 6.368], [10.314, 9.224, 5.267], [8.625, 7.738, 11.812], [5.412, 8.695, 6.161], [7.575, 3.194, 5.409], [1.864, 7.445, 11.711], [4.027, 1.0, 10.179], [3.043, 3.959, 12.8], [7.066, 7.836, 11.309], [7.84, 0.374, 11.174], [0.437, 3.598, 12.075], [4.936, 7.294, 6.904], [4.118, 3.149, 11.965], [0.756, 4.548, 10.825], [6.409, 2.52, 7.711], [6.594, 1.3, 8.772], [6.242, 6.45, 7.351], [4.375, 3.794, 10.451], [8.523, 5.543, 8.331], [9.775, 8.773, 11.33], [10.264, 0.127, 6.152], [7.942, 1.018, 9.655], [9.309, 10.309, 11.64], [2.995, 7.64, 12.812], [6.338, 5.968, 18.072], [5.986, 7.362, 12.356], [9.132, 2.937, 5.815], [0.816, 5.0, 5.739], [6.099, 10.469, 7.962], [2.406, 7.797, 10.201], [6.217, 2.586, 6.086], [9.75, 4.507, 8.204], [0.67, 8.522, 12.077], [9.269, 3.171, 7.419], [0.504, 5.069, 7.337], [4.152, 6.164, 6.028], [0.719, 6.55, 5.175], [4.002, 9.846, 10.246], [3.755, 4.588, 6.258], [1.95, 4.1, 9.869], [2.544, 9.824, 8.333], [3.454, 4.271, 7.822], [0.462, 0.615, 16.538], [7.463, 6.754, 8.344], [5.541, 3.231, 12.755], [7.456, 1.415, 12.336], [3.888, 0.28, 6.338], [4.923, 3.544, 5.759], [3.278, 8.708, 9.232], [9.679, 10.195, 7.615], [1.078, 9.265, 18.896], [2.745, 2.402, 21.873], [0.019, 2.394, 22.068], [4.149, 7.643, 22.363], [2.777, 0.645, 23.824], [8.028, 0.646, 23.825], [10.461, 4.202, 18.702], [1.299, 4.012, 17.079], [0.013, 5.89, 22.072], [8.023, 4.144, 23.839], [1.641, 1.513, 18.658], [6.634, 4.148, 19.79], [9.091, 5.643, 18.155], [3.678, 1.544, 11.68], [9.396, 4.141, 22.364], [2.773, 4.142, 23.834], [0.338, 0.639, 23.883], [0.849, 7.432, 16.525], [2.736, 5.888, 21.876], [1.092, 6.004, 11.511], [7.986, 5.888, 21.878], [7.63, 5.979, 19.765], [7.995, 2.404, 21.878], [0.019, 9.388, 22.064], [6.772, 0.685, 19.521], [1.086, 6.182, 18.716], [1.486, 2.393, 23.456], [8.025, 7.641, 23.829], [3.554, 7.58, 20.237], [5.584, 7.648, 23.893], [5.057, 7.467, 17.343], [10.364, 0.472, 18.53], [1.528, 3.961, 19.951], [9.167, 4.145, 20.28], [4.149, 4.145, 22.363], [6.737, 2.396, 23.46], [5.265, 9.393, 22.071], [2.152, 5.288, 14.767], [6.214, 7.688, 15.616], [9.172, 7.557, 20.059], [5.35, 4.568, 16.171], [4.061, 4.208, 20.215], [3.611, 7.197, 15.93], [0.334, 7.642, 23.888], [2.124, 5.938, 16.644], [5.589, 0.645, 23.886], [9.401, 7.639, 22.36], [5.582, 4.144, 23.892], [7.602, 9.362, 19.69], [4.154, 0.646, 22.359], [2.773, 7.641, 23.831], [6.733, 5.894, 23.463], [5.27, 2.397, 22.07], [7.786, 2.42, 19.63], [5.262, 5.896, 22.077], [2.928, 9.379, 19.623], [2.743, 9.392, 21.875], [2.705, 5.732, 19.84], [10.021, 7.591, 18.074], [9.277, 0.675, 20.246], [1.485, 9.389, 23.456], [9.07, 9.455, 18.219], [7.995, 9.392, 21.876], [2.993, 2.479, 19.769], [0.331, 4.14, 23.89], [9.406, 0.641, 22.358], [6.735, 9.393, 23.458], [3.88, 2.854, 17.946], [1.254, 2.348, 14.672], [1.481, 5.888, 23.46], [3.865, 9.031, 17.927], [1.983, 2.007, 16.591], [7.907, 5.083, 15.832], [1.064, 4.006, 13.863], [9.286, 1.194, 14.693], [2.217, 9.238, 15.848], [6.603, 8.949, 17.682], [4.456, 5.895, 13.901], [6.742, 2.837, 17.727], [3.343, 0.802, 16.058], [9.965, 4.484, 14.572], [8.665, 7.564, 16.496], [3.716, 5.788, 18.066], [5.743, 0.856, 16.576], [4.793, 9.459, 12.787], [5.396, 4.152, 17.964], [9.446, 2.429, 18.283], [7.771, 10.006, 15.534], [7.377, 2.676, 14.653], [6.58, 7.687, 20.035], [3.78, 0.638, 20.213]]}, "structure_after_r2SCAN": {"cell_angstrom": [10.5, 10.5, 29.0], "elements": "O Si O O Si O O O O O O O Si Si O O Si Si O O Si O O O O O O Si Si O Si Si O Si Si Si O Si O O O Si Si O O O O O Si Si O O Si Si O O O O O O Si O O O O Si O O O O Si O O O O Hf O O Hf O O O O O O O Hf O O O O O O Hf O O O O Hf O O O Hf Hf O O Hf Hf O O O O O O O O Hf O Hf O Hf Hf O Hf O Hf O Hf O Hf Hf O Hf O O Hf O Hf Hf O O Hf O Hf Sr Ta Sr Sr O Sr O O O O O Sr Sr Ta O O O O O", "tags": "1110101000100111000001001001111110110001010111110001001000010100101100101222221122111122212121221122121111222111111212221222212121112121222112111111111111111111111", "positions_angstrom": [[3.284, 1.82, 9.002], [7.429, 8.114, 15.95], [10.026, 4.364, 9.772], [10.174, 3.996, 5.107], [6.446, 2.03, 13.479], [6.128, 1.006, 5.585], [5.596, 1.404, 10.014], [4.032, 7.667, 8.208], [0.287, 7.834, 7.423], [8.171, 8.088, 7.772], [5.547, 0.869, 14.085], [9.475, 1.37, 5.498], [5.433, 10.312, 6.479], [3.301, 3.467, 9.208], [9.912, 8.564, 9.737], [6.85, 9.487, 11.062], [9.619, 8.668, 8.172], [2.504, 10.096, 6.741], [2.319, 4.42, 5.485], [2.261, 8.677, 5.938], [0.765, 8.012, 5.878], [6.909, 7.068, 9.83], [1.303, 0.606, 6.368], [10.314, 9.224, 5.267], [8.552, 7.676, 11.801], [5.412, 8.695, 6.161], [7.575, 3.194, 5.409], [1.832, 7.365, 11.684], [4.064, 0.936, 10.13], [2.982, 3.816, 12.649], [6.996, 7.816, 11.276], [7.825, 0.32, 11.116], [0.378, 3.476, 12.005], [4.936, 7.294, 6.904], [4.128, 3.058, 11.891], [0.77, 4.439, 10.793], [6.409, 2.52, 7.711], [6.594, 1.3, 8.772], [6.242, 6.45, 7.351], [4.385, 3.74, 10.392], [8.523, 5.543, 8.331], [9.714, 8.695, 11.332], [10.264, 0.127, 6.152], [7.962, 0.988, 9.61], [9.28, 10.24, 11.636], [2.901, 7.584, 12.849], [6.376, 5.346, 17.727], [5.872, 7.383, 12.287], [9.132, 2.937, 5.815], [0.816, 5.0, 5.739], [6.099, 10.469, 7.962], [2.389, 7.809, 10.209], [6.217, 2.586, 6.086], [9.75, 4.507, 8.204], [0.596, 8.387, 12.092], [9.269, 3.171, 7.419], [0.504, 5.069, 7.337], [4.152, 6.164, 6.028], [0.719, 6.55, 5.175], [4.054, 9.792, 10.208], [3.755, 4.588, 6.258], [1.911, 3.893, 9.821], [2.544, 9.824, 8.333], [3.454, 4.271, 7.822], [0.405, 0.082, 16.23], [7.463, 6.754, 8.344], [5.526, 3.188, 12.708], [7.372, 1.335, 12.249], [3.888, 0.28, 6.338], [4.923, 3.544, 5.759], [3.274, 8.694, 9.228], [9.679, 10.195, 7.615], [1.013, 8.681, 18.649], [2.673, 1.819, 21.589], [-0.052, 1.811, 21.784], [4.077, 7.06, 22.079], [2.706, 0.062, 23.54], [7.957, 0.063, 23.54], [10.442, 3.644, 18.372], [1.368, 3.451, 16.807], [-0.059, 5.307, 21.788], [7.951, 3.562, 23.554], [1.651, 0.876, 18.352], [6.604, 3.566, 19.482], [9.087, 5.127, 17.87], [3.702, 1.452, 11.63], [9.324, 3.558, 22.079], [2.701, 3.559, 23.549], [0.267, 0.056, 23.598], [0.85, 6.938, 16.318], [2.665, 5.305, 21.592], [1.151, 5.905, 11.418], [7.915, 5.305, 21.594], [7.611, 5.381, 19.452], [7.924, 1.821, 21.593], [-0.052, 8.806, 21.78], [6.733, 0.111, 19.239], [1.068, 5.624, 18.462], [1.415, 1.81, 23.171], [7.954, 7.058, 23.544], [3.49, 6.999, 19.954], [5.513, 7.065, 23.609], [5.09, 6.962, 17.231], [10.344, -0.086, 18.239], [1.483, 3.361, 19.635], [9.139, 3.575, 19.968], [4.077, 3.562, 22.078], [6.666, 1.813, 23.176], [5.194, 8.81, 21.787], [2.145, 5.027, 14.573], [6.21, 7.087, 15.416], [9.098, 7.011, 19.797], [5.255, 4.001, 15.866], [4.007, 3.598, 19.943], [3.603, 6.786, 15.851], [0.263, 7.059, 23.604], [2.141, 5.461, 16.482], [5.517, 0.062, 23.601], [9.329, 7.056, 22.076], [5.51, 3.562, 23.608], [7.571, 8.788, 19.407], [4.083, 0.064, 22.075], [2.702, 7.058, 23.546], [6.661, 5.311, 23.179], [5.198, 1.814, 21.786], [7.763, 1.847, 19.328], [5.191, 5.313, 21.793], [2.87, 8.816, 19.37], [2.672, 8.809, 21.591], [2.674, 5.134, 19.583], [10.015, 7.082, 17.816], [9.243, 0.141, 19.951], [1.414, 8.806, 23.171], [9.04, 8.922, 17.953], [7.924, 8.809, 21.592], [2.954, 1.89, 19.485], [0.26, 3.557, 23.605], [9.334, 0.058, 22.074], [6.664, 8.81, 23.173], [3.875, 2.184, 17.635], [1.302, 1.92, 14.425], [1.41, 5.306, 23.175], [4.011, 8.595, 17.815], [2.008, 1.374, 16.285], [7.878, 4.796, 15.568], [1.077, 3.662, 13.789], [9.139, 0.876, 14.641], [1.958, 8.592, 15.11], [6.626, 8.449, 17.387], [4.496, 5.726, 13.788], [6.694, 2.209, 17.431], [3.225, 0.061, 15.605], [10.028, 4.129, 14.575], [8.695, 7.129, 16.187], [3.752, 5.199, 17.856], [5.504, 0.179, 16.618], [4.776, 9.516, 12.866], [5.379, 3.558, 17.624], [9.426, 1.87, 17.958], [7.639, 9.492, 15.175], [7.536, 2.656, 14.444], [6.497, 7.096, 19.604], [3.731, 0.069, 19.96]]}, "run_times": ["melt and quench of 2 cells with the learned potential PET-MAD, 64 runs (163 atoms): 2,571 to 5,003 s each on 4 vCPUs (AMD EPYC, Intel Xeon).", "r²SCAN relaxation, 128 runs (163 atoms): 130 to 856 s each on 16 vCPUs (AMD EPYC, Intel Xeon).", "HSE06 single point, 4 runs (163 atoms): 419 to 709 s each on 16 vCPUs (AMD EPYC, Intel Xeon)."]}